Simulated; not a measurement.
{"formula": "Pr3NbO7", "space_group": "Cmcm", "property": "electronic permittivity and Born charges", "method": {"name": "HSE06 perturbation theory, with the ions held, on the structure from r²SCAN", "program": "our DFT code", "known_error": "In our tests of HSE06 on 19 crystals without moments, the electronic permittivity was typically 2% from the measured one, and at worst 35% too low, but no tested crystal had 4f in the core."}, "notes": ["The indices and the reflectance, at normal incidence, hold well below the gap and above the vibrations, and the polarisability is by Clausius and Mossotti's relation. A single permittivity is a mean over directions, and the single index and the reflectance follow from the mean electronic permittivity. The principal indices are listed lowest first, and the birefringence is their spread.", "Tensors have x along a and y in the plane of a and b, and a Born tensor is that of the atom at its site's listed position, with a row for each direction of the field. An element's sites are numbered in the structure's order.", "The remaining notes are on the crystal's structure and ground state.", "Pr is calculated as trivalent, with its 4f electrons held in the core, so their moment and levels are left out. Its PAW file is pslibrary's, regenerated with an added f projector that was set by agreement with VASP.", "Pr's filled 4f level can really lie above the anions' bands, and narrow the gap greatly.", "The gap in r²SCAN is usually too narrow, unless a real 4f level lies inside it."], "caution": "Some of these results are doubtful; see the notes after them.", "structure": {"cell": {"a": 11.085, "b": 7.532, "c": 7.723}, "sites": [["Pr", "4a", 0, 0, 0], ["Pr", "8g", 0.2245, 0.3009, 0.25], ["Nb", "4b", 0, 0.5, 0], ["O", "4c", 0, 0.4304, 0.25], ["O", "8g", 0.1307, 0.0248, 0.25], ["O", "16h", 0.1253, 0.3147, 0.536]], "relaxed_in": "r²SCAN", "starting_structure": "a calculated one from the Materials Project"}, "values": {"electronic_permittivity": 4.37, "refractive_index": 2.09, "principal_refractive_indices": [2.083, 2.086, 2.101], "birefringence": 0.017, "reflectance_below_the_gap": 0.124, "electronic_polarisability_Å3_per_formula_unit": 20.4, "electronic_permittivity_tensor": [[4.41, 0, 0], [0, 4.34, 0], [0, 0, 4.35]], "born_charges_e": [{"site": "Pr1", "mean": 4.13, "tensor": [[3.64, 0, 0], [0, 4.15, 0.07], [0, 0.24, 4.61]]}, {"site": "Pr2", "mean": 4.17, "tensor": [[4.66, 0.24, 0], [0.04, 3.98, 0], [0, 0, 3.86]]}, {"site": "Nb", "mean": 7.04, "tensor": [[6.68, 0, 0], [0, 7.06, 0.09], [0, -0.98, 7.37]]}, {"site": "O1", "mean": -2.95, "tensor": [[-1.87, 0, 0], [0, -1.51, 0], [0, 0, -5.48]]}, {"site": "O2", "mean": -2.8, "tensor": [[-2.85, -0.07, 0], [0.12, -2.97, 0], [0, 0, -2.57]]}, {"site": "O3", "mean": -2.74, "tensor": [[-3.02, 1.18, -0.22], [1.18, -2.92, 0.15], [-0.34, 0.19, -2.27]]}]}, "ground_state": {"method": "r²SCAN", "program": "our DFT code", "energy_above_hull_meV_per_atom": 0, "magnetic_order_without_4f_moments": "none"}, "notes_on_the_results": {"notes": ["The field's k-mesh was a little too coarse. So HSE06's response is corrected by two thirds of the change that r²SCAN shows from that mesh to a converged one, since HSE06's electronic permittivity changed by about that share in our tests. Uncorrected, the mean electronic permittivity is 4.29.", "The structure's stability wasn't tested in HSE06. In r²SCAN a vibration at Γ is imaginary, at 74i cm⁻¹."]}, "run_times": {"this_property": ["Our DFT code, HSE06 single point (22 atoms, 8 k-points): 36 s on 16 vCPUs (AMD EPYC).", "Our DFT code, HSE06 DFPT permittivity and Born charges with their ground state (22 atoms, 8 k-points): 9.6 min on 16 vCPUs (AMD EPYC).", "Our DFT code, r²SCAN DFPT permittivity and Born charges with their ground state (22 atoms, 8 k-points): 2.1 min on 4 vCPUs (Intel Xeon).", "Our DFT code, r²SCAN DFPT permittivity and Born charges with their ground state (22 atoms, 36 k-points, 192-point k-mesh for the field's response in a reduced basis): 3.5 min on 16 vCPUs (AMD EPYC).", "Together these used 3.8 vCPU-hours."]}}